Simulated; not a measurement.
{"formula": "Ba(IO3)2·H2O", "space_group": "C2/c", "property": "relaxed structure and ground state", "method": {"name": "PBEsol", "program": "dft", "in_general": "The crystal is relaxed with density functional theory in a plane-wave PAW code, using PBEsol, a GGA functional, with spin. DFT starts from a learned potential's guess (PET-MAD or PET-OMat) where that lies near the starting structure, and from the starting structure too where the guess goes far. A few collinear magnetic orders are tried wherever a moment survives, and the relaxation keeps the starting symmetry unless such an order lowers it. All this is at 0 K, for perfectly ordered crystals, without zero-point energy, spin–orbit coupling, a Hubbard U or long-range dispersion forces."}, "structure": {"cell": {"a": 13.14, "b": 7.952, "c": 8.928, "beta": 131.48}, "sites": [["Ba", "4e", 0, 0.1377, 0.25], ["H", "8f", 0.0327, 0.2645, 0.8659], ["I", "8f", 0.1826, 0.4639, 0.6913], ["O", "4e", 0, 0.8059, 0.25], ["O", "8f", 0.0791, 0.3428, 0.083], ["O", "8f", 0.1493, 0.0558, 0.6371], ["O", "8f", 0.1827, 0.4084, 0.4932]], "relaxed_in": "PBEsol", "starting_structure": "a measured one from the Crystallography Open Database", "before_relaxation": {"space_group": "C2/c", "cell": {"a": 13.169, "b": 7.987, "c": 9.048, "beta": 131.23}, "sites": [["Ba", "4e", 0, 0.1412, 0.25], ["H", "8f", 0.0321, 0.26, 0.8604], ["I", "8f", 0.1882, 0.4663, 0.6974], ["O", "4e", 0, 0.8015, 0.25], ["O", "8f", 0.0892, 0.343, 0.0969], ["O", "8f", 0.145, 0.0503, 0.6326], ["O", "8f", 0.1864, 0.4098, 0.5028]]}}, "values": {"volume_Å3_per_atom": 14.56, "density_g_per_cm3": 4.8, "formation_energy_eV_per_atom": -1.12, "band_gap_eV": 3.53, "least_direct_gap_eV": 3.6, "magnetic_order": "none"}, "measured": ["Measured at an unlisted temperature: a = 13.169 Å, b = 7.987 Å, c = 9.048 Å and β = 131.23° (Kellersohn et al., Acta Crystallographica B, 1992; COD 2100756). The relaxed volume is 2.4% smaller. In the measured cell, the relaxed fractional coordinates put every atom within 0.11 Å of its measured place."], "notes_on_the_results": {"notes": ["Relaxed Ba(IO₃)₂·H₂O: space group C2/c, 24 atoms in the primitive cell, 14.56 Å³ per atom, 4.80 g/cm³", "Neighbours: Ba has 11 O at 2.64 to 3.18 Å. H has 1 O at 0.99 Å, and faces 1 O at 1.72 Å (O–H···O 166°). I has 3 O (1 at 1.81, 1 at 1.82 and 1 at 1.85 Å) [IO₃ trigonal pyramid]. O1 has 2 H at 0.99 Å (111° apart) and 1 Ba at 2.64 Å. O2 has 1 H at 1.72 Å on another atom, 1 I at 1.85 Å and 1 Ba at 2.83 Å. O3 has 1 I at 1.81 Å and 2 Ba at 2.69 and 3.14 Å. O4 has 1 I at 1.82 Å and 2 Ba at 2.86 and 3.18 Å.", "Formation energy: −1.120 eV per atom, from bcc Ba (space group Im-3m), H₂ molecules, solid I₂ (space group Cmce) and O₂ molecules.", "Magnetism: no moments survive from a start with parallel spins.", "Band gap (PBEsol): 3.53 eV, indirect, from a point near k = (0, 0.52, 0) to the zone-boundary point k = (0.5, 0.5, 0). The least direct gap is 3.60 eV, at a point near k = (0.37, 0.52, 0.01). Here k is in the reciprocal axes of the conventional cell."]}, "run_times": {"this_calculation": ["PBEsol single point (24 atoms, 3×3×3 k-mesh, spin-polarised): 10 s on 4 vCPUs (AMD EPYC).", "PBEsol single point (24 atoms, 5×5×5 k-mesh): 9 s on 16 vCPUs (AMD EPYC).", "PBEsol relaxation (24 atoms, 3×3×3 k-mesh, 8 steps): 9 s on 16 vCPUs (Intel Xeon).", "PBEsol single point with band energies (24 atoms, 3×3×3 k-mesh, bands at 70 k-points): 9 s on 16 vCPUs (Intel Xeon).", "PBEsol single point with band energies, 2 runs (24 atoms, 3×3×3 k-mesh): 7 s (bands at 15 k-points) and 8 s (bands at 16 k-points) on 4 vCPUs (AMD EPYC).", "Together these used 8.9 vCPU-minutes."]}}